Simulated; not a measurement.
{"formula": "Ca2LaMg3", "space_group": "P4/mmm", "property": "relaxed structure and formation energy", "method": {"name": "r²SCAN", "program": "dft", "known_error": "On alloys and other crystals with few anions or none in our tests, it missed measured formation enthalpies by 0.05 eV per atom and volumes by 1.5% on average. Its competing phases and elements may have used any of our builds. Put on one zero, their energies agreed within 0.13 meV per atom in nine of ten, but about one magnetic run in fifty ended in another state."}, "notes": ["A learned potential took the relaxation's first steps, and DFT finished it. No distortion of lower symmetry was looked for, except any that an order of spins or orbitals brings, so the crystal may be unstable against one.", "The hull is built from a list of measured and predicted phases of these elements, in the same method. Most of those were relaxed by a learned potential and then loosely by DFT, which in a few left the potential's cell as it was.", "The states at the Fermi level are averaged over about 0.1 eV.", "A label such as Mg1 counts that element's sites, in the structure's order.", "The formation energy is relative to fcc Ca, double hcp La and hcp Mg.", "Our list of phases has no other structure of this formula, so none was compared.", "r²SCAN can give a metal moments that are too large, or that the real one lacks, and can choose the wrong order."], "caution": "Some of these results are doubtful; see the notes after them.", "values": {"formation_energy_eV_per_atom": -0.092, "energy_above_hull_meV_per_atom": 21, "cohesive_energy_eV_per_atom": 2.3, "band_gap_eV": 0.0, "states_at_fermi_level_per_eV_per_atom": 0.82, "unenhanced_sommerfeld_coefficient_mJ_per_K2_per_mol_of_atoms": 1.93, "density_g_per_cm3": 2.56, "volume_Å3_per_atom": 31.52, "magnetic_order": "antiferromagnetic", "kind_of_order_is_decided_in_this_method": false, "net_moment_μB_per_formula_unit": 0.0, "dimensions_of_bonding": 3, "is_polar": false, "nearest_neighbours_Å": {"Ca–Mg": 3.43, "La–Mg": 3.48}, "neighbours": {"Ca": "8 Mg (4 at 3.43 and 4 at 3.44 Å) and 4 Ca at 3.92 Å", "La": "8 Mg at 3.48 Å and 4 La at 3.92 Å", "Mg1": "8 Ca at 3.44 Å", "Mg2": "4 Ca at 3.43 Å and 4 La at 3.48 Å"}, "shortest_distances_of_other_pairs_Å": {"Mg–Mg": 3.92}, "lowest_mixture_of_other_formulas": [{"formula": "CaLaMg2", "space_group": "Fm-3m", "share_of_atoms": 0.667, "formation_energy_eV_per_atom": -0.12, "structure_is_from": "the Materials Project"}, {"formula": "CaMg2", "space_group": "P6_3/mmc", "share_of_atoms": 0.25, "formation_energy_eV_per_atom": -0.131, "structure_is_from": "the Materials Project"}, {"formula": "Ca", "share_of_atoms": 0.083}], "energy_above_that_mixture_meV_per_atom": 21}, "structure": {"cell": {"a": 3.916, "c": 12.335}, "sites": [["Ca", "2g", 0, 0, 0.3348], ["La", "1a", 0, 0, 0], ["Mg", "1d", 0.5, 0.5, 0.5], ["Mg", "2h", 0.5, 0.5, 0.1707]], "relaxed_in": "r²SCAN", "before_relaxation": {"source": "a calculated one from the Alexandria database", "space_group": "P4/mmm", "cell": {"a": 3.927, "c": 12.132}, "sites": [["Ca", "2g", 0, 0, 0.3343], ["La", "1a", 0, 0, 0], ["Mg", "1d", 0.5, 0.5, 0.5], ["Mg", "2h", 0.5, 0.5, 0.1685]]}}, "notes_on_the_results": {"notes": ["The relaxed crystal is itself among the listed phases, one from Alexandria.", "The magnetic order is undecided, since the lowest states are too close to rank with confidence."]}, "run_times": {"relaxation_and_ground_state": ["The learned potential PET-MAD, first guess at the structure, which DFT may not use (6 atoms): 14 s on 4 vCPUs (AMD EPYC).", "r²SCAN single point, 15 runs: from 8 s (6 atoms, 243 k-points, light settings) to 35 s (6 atoms, 486 k-points, spin-polarised) on 4 vCPUs (AMD EPYC), summing to 4.8 min.", "r²SCAN single point, 6 runs (spin-polarised): from 13 s (12 atoms, 128 k-points, light settings) to 82 s (24 atoms, 162 k-points) on 16 vCPUs (AMD EPYC), summing to 3.0 min.", "r²SCAN relaxation (6 atoms, 196 k-points, spin-polarised, 5 steps): 11 s on 16 vCPUs (AMD EPYC).", "r²SCAN single point with band energies (12 atoms, 324 k-points, bands at 77 k-points, spin-polarised): 27 s on 16 vCPUs (AMD EPYC).", "Together these used 78 vCPU-minutes."]}}